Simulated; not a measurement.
{"formula": "Y2FePdC", "space_group": "P4/mmm", "property": "orbital make-up of the electronic states", "method": {"name": "r²SCAN, with Löwdin's projections of the states", "program": "our DFT code", "known_error": "In our tests on 61 crystals, our DFT code and VASP agreed within 0.05 eV on a centre and 1 point on a share nine times in ten, but another choice of orbitals often changes a share by 10 to 60% of itself, and typically moves a centre by 0.1 eV, or by 0.3 for an early metal's d and 0.7 for a metal's p."}, "notes": ["Our DFT code projects the states on free atoms' orbitals, made orthogonal by Löwdin's method, and our own script averages over energy, so counts and shares are approximate.", "A shell's centre is the mean energy of the middle 80% of its filled states, over all its element's atoms, and its marks are the means around their 10% and 90% points. Its count includes its share of the bonds, so a formally empty shell has one too.", "Energies are from the Fermi level, and states are counted down to −12 eV, or −17 for Y 4d and C 2p. A shell may have gaps between its marks, so its centre is a mean and needn't be a level. Weight in a distant band can pull a mark far out, and the centre too.", "Densities of states are of both spins, and are converged to about 5%, except beside narrow peaks and in dips. Those at the Fermi level are averaged over about 0.1 eV, so beside a steep edge they take in its tail.", "The rest of the states lies in shells that aren't named, such as most elements' outer s, or in no orbital, as between the atoms. Most metals' empty p shells aren't projected on, so their neighbours' counts and shares take in part of that weight.", "The d shell of Y is wide enough to take in part of the neighbours' states, so its weight in the filled states and at the Fermi level can be too high.", "The remaining notes are on the crystal's structure and ground state.", "r²SCAN puts the magnetic metals Cr, Fe and Co too low in energy beside many of their compounds, so one that has been made can seem unstable, most of all where that element is among its competing phases.", "r²SCAN can give a metal moments that are too large, or that the real one lacks, and can choose the wrong order."], "structure": {"cell": {"a": 4.959, "c": 3.69}, "sites": [["Y", "2e", 0, 0.5, 0.5], ["Fe", "1a", 0, 0, 0], ["Pd", "1c", 0.5, 0.5, 0], ["C", "1b", 0, 0, 0.5]], "relaxed_in": "r²SCAN", "starting_structure": "a calculated one from the Alexandria database"}, "values": {"filled_shells": {"Y 4d": {"electrons_per_atom": 2.0, "centre_eV": -2.24, "lower_mark_eV": -5.9, "upper_mark_eV": -0.3}, "Fe 3d": {"electrons_per_atom": 6.7, "centre_eV": -2.2, "lower_mark_eV": -4.3, "upper_mark_eV": -0.6}, "Pd 4d": {"electrons_per_atom": 9.3, "centre_eV": -2.96, "lower_mark_eV": -3.4, "upper_mark_eV": -2.1}, "C 2p": {"electrons_per_atom": 3.5, "centre_eV": -2.97, "lower_mark_eV": -4.9, "upper_mark_eV": -1.0}}, "states_at_the_fermi_level_per_eV_per_atom": 0.58, "mean_states_per_eV_per_atom_in_ranges_from_the_fermi_level": {"−1.5 to 0 eV": 0.69, "−0.3 to 0 eV": 0.55, "0 to 0.3 eV": 0.41, "0 to 1.5 eV": 0.49}, "shares_at_the_fermi_level_percent": {"Y 4d": 50, "Fe 3d": 20, "Pd 4d": 6, "C 2p": 5, "the rest": 19}, "states_at_the_fermi_level_per_eV_per_atom_of_its_element": {"Y 4d": 0.72, "Fe 3d": 0.59, "Pd 4d": 0.16, "C 2p": 0.15}}, "ground_state": {"method": "r²SCAN", "program": "our DFT code", "energy_above_hull_meV_per_atom": 40, "magnetic_order": "antiferromagnetic"}, "notes_on_the_results": {"notes": ["Within 1.5 eV of the Fermi level the density of states, per eV and atom and averaged over about 0.1 eV, is highest (1.28) at −0.60 eV. It stays above half of that from −0.72 to −0.48 eV. Within 1.5 eV of the Fermi level it is lowest (0.33) at +0.25 eV."]}, "run_times": {"this_property": ["Our DFT code, r²SCAN single point with density of states (10 atoms, 245 k-points, 1,521-point k-mesh for the density of states, spin-polarised): 23 s on 16 vCPUs (AMD EPYC)."]}}